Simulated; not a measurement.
{"formula": "Pr6RuBr10", "space_group": "P-1", "property": "effective masses", "method": {"name": "r²SCAN+rVV10 without spin–orbit coupling or phonons, as the bare bands' conductivity masses, averaged over each edge's carriers at 300 K", "program": "Our DFT code and BoltzTraP2 26.3.1", "known_error": "We have no test on magnets or on bands as narrow as its electrons' and holes', whose masses depend strongly on the functional, and whose real carriers often hop as small polarons."}, "notes": ["A carrier's mass is the harmonic mean over directions.", "The distance to the next band is the least at one k-point, among the states within 0.1 eV of the edge.", "Real 4f levels, which are left out, can lie within the gap, and then take the place of a band edge.", "The moments are held in their order, which a real crystal may have lost at 300 K. Another order, even of nearly the same energy, can halve or double a heavy mass.", "The remaining notes are on the crystal's structure and ground state.", "Pr is calculated as trivalent, with its 4f electrons held in the core, so their moment and levels are left out. Its PAW file is pslibrary's, regenerated with an added f projector that was set by agreement with VASP.", "r²SCAN+rVV10 can choose the wrong magnetic order, or give one to a crystal that really has none."], "caution": "Some of these results are doubtful; see the notes after them.", "structure": {"cell": {"a": 7.627, "b": 9.436, "c": 9.352, "alpha": 110.23, "beta": 97.63, "gamma": 107.48}, "sites": [["Pr", "2i", 0.0188, 0.6935, 0.8986], ["Pr", "2i", 0.1234, 0.0423, 0.7508], ["Pr", "2i", 0.3873, 0.1553, 0.1992], ["Ru", "1a", 0, 0, 0], ["Br", "2i", 0.0976, 0.3706, 0.8267], ["Br", "2i", 0.1785, 0.7224, 0.6273], ["Br", "2i", 0.2715, 0.0783, 0.462], ["Br", "2i", 0.3831, 0.4813, 0.2856], ["Br", "2i", 0.4472, 0.8223, 0.082]], "relaxed_in": "r²SCAN+rVV10", "starting_structure": "a calculated one from the Materials Project"}, "values": {"electron_mass_mₑ": 8.6, "electron_masses_by_direction_mₑ": {"at 5° from [11−1]": 4.8, "at 9° from [111]": 9.4, "at 20° from a": 30}, "electron_density_of_states_mass_mₑ": 5.9, "effective_density_of_conduction_states_at_300_K_per_cm3": 3.6e+20, "distance_to_the_next_conduction_band_of_its_spin_eV": 0.01, "hole_mass_mₑ": 6.3, "hole_masses_by_direction_mₑ": {"at 5° from c": 3.0, "at 14° from [1−10]": 7.7, "at 28° from [110]": 48}, "hole_density_of_states_mass_mₑ": 4.5, "effective_density_of_valence_states_at_300_K_per_cm3": 2.4e+20, "distance_to_the_next_valence_band_of_its_spin_eV": 0.09}, "ground_state": {"method": "r²SCAN+rVV10", "program": "our DFT code", "energy_above_hull_meV_per_atom": 0, "magnetic_order_without_4f_moments": "antiferromagnetic"}, "notes_on_the_results": {"notes": ["The gap of these bands, 0.33 eV, is well under HSE06's, 0.66, so their edges may be other states than the real ones, or have other shapes.", "The magnetic cell is twice as large as the crystal's primitive cell. That folds the bands, so the next band can be the same one, brought from another wavevector.", "The remaining notes are on the crystal's structure and ground state.", "In r²SCAN+rVV10, a gap as narrow as this crystal's is often half the real one, or less."]}, "run_times": {"this_property": ["Our DFT code, r²SCAN+rVV10 single point with band energies, 4 runs (34 atoms, 48 k-points, spin-polarised): from 92 s (bands at 31 k-points) to 8.5 min (bands at 320 k-points) on 16 vCPUs (AMD EPYC), summing to 19 min.", "BoltzTraP2, band interpolation and Boltzmann transport (34 atoms, 12 bands, 243 irreducible k-points): 3 s on 4 vCPUs (Intel Xeon).", "Together these used 5.2 vCPU-hours."]}}